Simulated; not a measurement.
{"title": "The binding of Ti–H pairs in Ir", "host": {"structure": "face-centred cubic", "space_group": "Fm-3m (225)", "sites_in_the_supercell": 108, "its_shortest_side_Å": 11.6}, "method": "Plane-wave PAW DFT in VASP 6.6.1, at 0 K and with no zero-point energy, in one periodic supercell of the ideal crystal. The learned potential PET-MAD proposed starts, and r²SCAN relaxed them. PBEsol and RPBE are single points on those structures, scaled to each one's own volume, and might themselves prefer others. All three share r²SCAN's corrections for a denser k-mesh and for elastic images. Relaxations were at a fixed lattice, at 420 eV on a 2×2×2 shifted mesh. The pairs' began shaken, and any symmetry that they nearly ended with was then made exact. The guests' values are from final single points at 500 eV, on a 4×4×4 shifted mesh, with Gaussian smearing of 0.2 eV extrapolated to none. The denser mesh is 6×6×6 shifted, with r²SCAN's density held, so VASP warns of its stress and forces, which aren't used. The potential relaxed 33 placings of the pair, and r²SCAN 5 of those: the nearest few, and the potential's lowest. So a lower form, or a bound one further apart, can have been missed. Of the forms that the potential's lowest led to, 1 lay over 0.12 eV above r²SCAN's lowest at the relaxations' settings, and went no further. Sites are compared without the correction for images, with a replaced atom going to the bulk. Alone, Ti was first relaxed without spin, and then given a starting moment in the final point. No lone moment over 0.15 μB lasted, and the pairs ran without spin. A run with spin began with a few cycles of PBEsol+U, which aren't meant to converge, so that its moments started full. No value has a U.", "definitions": "A binding energy is the total energy of the two lone guests' cells, less that of the pair's cell and the perfect one, so it's positive where they attract. It's corrected for each cell's elastic energy with its periodic images, by point dipoles in an anisotropic continuum, from r²SCAN's stresses and stiffness in all three methods. Each guest is on the site that r²SCAN found lowest for it alone, of those listed as tried, and may shift in a pair. Only the lowest place of each sort is given, and another, such as a second kind of void, can lie within 0.03 eV. The host lacks only the atoms that the guests replace. No further vacancy, antisite or third guest takes part, and nothing precipitates, though any of those may lie far lower. Spins are collinear, with no spin–orbit coupling. A relaxation volume is that by which the free crystal would swell, and a moment is that in the atom's own sphere. A guest's neighbours are the host's atoms up to 0.35 Å beyond its nearest. A lone guest's offset of under 0.1 Å from its site may only be left from a shaken start.", "lab_check": "Pairs of a substitutional and an interstitial guest missed our mark against measurements. For O with Ti, V and Ta in Nb, r²SCAN binds too weakly by 0.19, 0.14 and 0.24 eV (27, 25 and 80%), so its mean error is 37% of their mean binding, where the mark was 30%. The signs and the order are right. Those measurements (Lauf and Altstetter, Acta Metall. 27, 1979) rest on a model of trapping in alloys of a few per cent. No other host, and no interstitial but O, was checked.", "known_errors": "The cell's size is probably the largest error. Going from 108 to 256 atoms moved r²SCAN's binding energy of the closest pair by 0.004 eV (2%) for Al–Al in Cu and 0.005 (10%) for Cu–Cu in Al, but by 0.08 (48%) for Ti–O in Al, whose greatest fell by 0.06 (60%). So one of under about 0.1 eV may be the cell's, even where the methods agree. Relaxing at the coarser settings can leave 0.02 eV, which is 20% of a weak binding of 0.1 eV. In five cases, denser meshes moved r²SCAN's by up to 0.024 eV (at most 14% of a case's largest), and the other two methods', with the shared correction, by up to 0.04 (at most 42%). In two, a higher cutoff with harder datasets moved them by up to 0.008 eV (5%). Those tests moved a lone guest's relaxation volume by up to 1.3 Å³ (20%). A harder search with the same potential, from another seed, found no lower pair in 6 of 6 cases. All these tests were in Al or Cu, but for one of the self-consistent mesh in Mo. Halving the smearing moves a binding energy by 0.005 eV on average (5% of a weak one), and by up to 0.025. No second code has repeated these values.", "host's_volume_per_atom_Å³": {"r²SCAN": 14.3, "PBEsol": 14.09, "RPBE": 14.69}, "lone_guests_in_r²SCAN": {"Ti": {"site": "in place of Ir", "neighbours_Å": "12 Ir at 2.71", "off_its_site_Å": 0.0, "Bader_charge": 1.58, "moment_μB": 0.0, "relaxation_volume_Å³": 0.2, "principal_elastic_dipoles_eV": [0.6, 0.6, 0.6]}, "H": {"site": "between the sites", "other_sites_tried_eV_above_it": {"off-centre in a vacancy of Ir": 0.67}, "neighbours_Å": "1 Ir at 1.93, 4 Ir at 1.97, 1 Ir at 2.01", "Bader_charge": 0.01, "relaxation_volume_Å³": 2.6, "principal_elastic_dipoles_eV": [6.1, 6.1, 6.1]}}, "pairs": [{"distance_Å": 1.85, "binding_energy_eV": {"r²SCAN": 0.059, "PBEsol": -0.071, "RPBE": 0.01}, "of_which_the_corrections_eV": {"for_images": 0.002, "to_the_densest_mesh": -0.002}, "r²SCAN": {"shared_neighbours": 3, "change_in_relaxation_volume_Å³": 0.9, "host's_largest_move_Å": 0.09, "Ti": {"neighbours_Å": "3 Ir at 2.63, 6 Ir at 2.72, 3 Ir at 2.88", "off_its_site_Å": 0.11, "Bader_charge": 1.57}, "H": {"neighbours_Å": "3 Ir at 1.74", "Bader_charge": -0.23}}}, {"distance_Å": 2.04, "binding_energy_eV": {"r²SCAN": 0.164, "PBEsol": 0.163, "RPBE": 0.147}, "of_which_the_corrections_eV": {"for_images": 0.0, "to_the_densest_mesh": -0.002}, "r²SCAN": {"shared_neighbours": 4, "change_in_relaxation_volume_Å³": -0.2, "host's_largest_move_Å": 0.06, "Ti": {"neighbours_Å": "4 Ir at 2.67, 4 Ir at 2.72, 4 Ir at 2.78", "off_its_site_Å": 0.06, "Bader_charge": 1.57}, "H": {"neighbours_Å": "1 Ir at 1.93, 4 Ir at 1.96", "Bader_charge": -0.06}}}, {"distance_Å": 3.37, "binding_energy_eV": {"r²SCAN": 0.055, "PBEsol": 0.053, "RPBE": 0.051}, "of_which_the_corrections_eV": {"for_images": 0.0, "to_the_densest_mesh": 0.0}, "r²SCAN": {"shared_neighbours": 3, "change_in_relaxation_volume_Å³": 0.0, "host's_largest_move_Å": 0.05, "Ti": {"neighbours_Å": "3 Ir at 2.70, 7 Ir at 2.71, 2 Ir at 2.72", "off_its_site_Å": 0.01, "Bader_charge": 1.58}, "H": {"neighbours_Å": "3 Ir at 1.94, 3 Ir at 2.00", "Bader_charge": 0.01}}}, {"distance_Å": 4.3, "binding_energy_eV": {"r²SCAN": 0.038, "PBEsol": 0.035, "RPBE": 0.034}, "of_which_the_corrections_eV": {"for_images": 0.0, "to_the_densest_mesh": -0.002}, "r²SCAN": {"shared_neighbours": 1, "change_in_relaxation_volume_Å³": 0.0, "host's_largest_move_Å": 0.06, "Ti": {"neighbours_Å": "1 Ir at 2.68, 11 Ir at 2.71", "off_its_site_Å": 0.0, "Bader_charge": 1.58}, "H": {"neighbours_Å": "1 Ir at 1.95, 3 Ir at 1.97, 1 Ir at 1.98, 1 Ir at 2.00", "Bader_charge": 0.0}}}], "greatest_binding_energy_of_these_eV": {"r²SCAN": 0.164, "PBEsol": 0.163, "RPBE": 0.147}, "the_methods'_agreement": {"the_closest_form": "attracts in r²SCAN; repels in PBEsol; is within 0.02 eV of no binding in RPBE", "each_method's_lowest_form": "attracts in r²SCAN, PBEsol and RPBE", "methods_that_prefer_another_form_than_r²SCAN's_by_over_0.02_eV": "none"}, "pairing_constant": {"about": "The number of pairs over the product of the lone guests' numbers, all three counted per host atom, in a dilute solution at equilibrium. It's summed over the listed forms that bind, each by its number of orientations, and has no vibrational or magnetic entropy, so it's good only to an order of magnitude at best. It's less sure where a lone guest rattles on its site, as F does in Cu, whose 24 orientations could as well count as one. The guests may not move fast enough to reach it.", "log10_at_100_°C": {"r²SCAN": 3.1, "PBEsol": 3.0, "RPBE": 2.8}, "log10_at_400_°C": {"r²SCAN": 2.3, "PBEsol": 2.2, "RPBE": 2.2}}, "atoms_near_r²SCAN's_lowest_pair_Å": "Ti 0.00 0.00 0.00; H 0.00 0.00 -2.04; Ir 0.00 0.00 -3.97; Ir -1.95 0.00 -1.97; Ir 0.00 1.95 -1.97; Ir 1.95 0.00 -1.97; Ir 0.00 -1.95 -1.97; Ir -1.92 0.00 1.86; Ir 0.00 1.92 1.86; Ir 1.92 0.00 1.86; Ir 0.00 -1.92 1.86; Ir -1.92 1.92 -0.05; Ir 1.92 1.92 -0.05; Ir -1.92 -1.92 -0.05; Ir 1.92 -1.92 -0.05; Ir -1.93 1.93 -3.92; Ir 1.93 1.93 -3.92; Ir -1.93 -1.93 -3.92; Ir 1.93 -1.93 -3.92", "run_times": ["a reference's energy against its size, by r²SCAN in VASP (1 atoms): 72 s on 32 vCPUs (AMD EPYC).", "a reference's energy against its size, by PBEsol in VASP (1 atoms): 39 s on 32 vCPUs (AMD EPYC).", "a reference's energy against its size, by RPBE in VASP (1 atoms): 39 s on 32 vCPUs (AMD EPYC).", "a relaxation by r²SCAN at the quick settings, in VASP, 11 runs (108 to 109 atoms): 676 to 3,043 s each on 32 vCPUs (AMD EPYC, Intel Xeon).", "the strained host, for its stiffness, by r²SCAN in VASP, 6 runs (1 atoms): 313 to 358 s each on 32 vCPUs (AMD EPYC, Intel Xeon).", "tests of the perfect cell for a distortion and a moment, by r²SCAN in VASP (108 atoms): 4,508 s on 32 vCPUs (AMD EPYC).", "a single point by r²SCAN at the final settings, and on a denser mesh with its density held, in VASP, 8 runs (108 to 109 atoms): 1,880 to 13,114 s each on 32 vCPUs (AMD EPYC, Intel Xeon).", "a search with the learned potential PET-MAD, 6 runs: 41 to 269 s each on 8 vCPUs (AMD EPYC, Intel Xeon).", "a single point by PBEsol at the final settings, in VASP, 7 runs (108 to 109 atoms): 328 to 1,857 s each on 32 vCPUs (AMD EPYC, Intel Xeon).", "a single point by RPBE at the final settings, in VASP, 7 runs (108 to 109 atoms): 547 to 3,581 s each on 32 vCPUs (AMD EPYC, Intel Xeon)."]}